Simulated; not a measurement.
{"formula": "Ce4HfO10", "space_group": "R-3m", "property": "band gap", "method": {"name": "HSE06, without phonons or spin–orbit coupling, but for the values that name the coupling", "program": "dft", "known_error": "In our three tests on gaps that end in an empty f level, HSE06 without spin–orbit coupling lay 0 to 1.1 eV above the measured optical gap."}, "notes": ["HSE06's band edges were sought on its k-mesh, at points where the ground state's bands lie at or near their edges, and where its own levels pointed to a narrower gap. So a place that symmetry doesn't fix is usually taken from those bands, and is only rough.", "The change that spin–orbit coupling makes to the gap is from HSE06 made self-consistent with it.", "Coordinates of k are in the reciprocal axes of the conventional cell."], "values": {"band_gap_eV": 3.15, "gap_type": "indirect", "valence_top_at": "near k = (0.33, 0.33, 0)", "conduction_bottom_at": "zone-boundary point k = (0, 0.5, 1)", "least_direct_gap_eV": 3.21, "least_direct_gap_at": "near k = (0.33, 0.33, 0)", "band_gap_with_spin_orbit_eV": 3.09, "least_direct_gap_with_spin_orbit_eV": 3.14}, "structure": {"cell": {"a": 3.801, "c": 46.272}, "sites": [["Ce", "6c", 0, 0, 0.201], ["Ce", "6c", 0, 0, 0.3968], ["Hf", "3a", 0, 0, 0], ["O", "6c", 0, 0, 0.0458], ["O", "6c", 0, 0, 0.1496], ["O", "6c", 0, 0, 0.2527], ["O", "6c", 0, 0, 0.3467], ["O", "6c", 0, 0, 0.4484]], "relaxed_in": "r²SCAN", "starting_structure": "a calculated one from the Alexandria database"}, "ground_state": {"method": "r²SCAN", "program": "dft", "energy_above_hull_meV_per_atom": 38, "band_gap_eV": 1.86, "band_gap_with_spin_orbit_eV": 1.78, "magnetic_order": "none"}, "run_times": {"this_property": ["HSE06 single point with band energies, 2 runs (15 atoms): 49 s (25 k-points, bands at 2 k-points) and 53 s (64 k-points, bands at 4 k-points) on 16 vCPUs.", "HSE06+SOC single point with band energies (15 atoms, 25 k-points, bands at 2 k-points): 1.8 min on 16 vCPUs (AMD EPYC).", "Together these used 55 vCPU-minutes."]}}